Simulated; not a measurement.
{"formula": "Sr2Ag4SnGe3", "space_group": "P-4m2", "property": "Mössbauer parameters", "of": {"nucleus": "119Sn"}, "method": {"name": "r²SCAN", "program": "dft", "known_error": "In our tests its isomer shifts missed 27 measured ones by 0.12 mm/s on average, and its splittings were typically a quarter off, and too large for tin(II)."}, "notes": ["The parameters are for atoms at rest. Velocities are for the γ ray of 23.87 keV. The splitting has the sign of eQVzz, for the excited level's tabulated quadrupole moment Q of −132 mb (Stone, IAEA, INDC(NDS)-0833, 2021).", "The isomer shift is against CaSnO₃ or SnO₂, from the density at the nucleus by a straight line that is fitted to the measured shifts of 27 sites. How well it ranks similar crystals hasn't been tested.", "Spin–orbit coupling is left out, which can move the gradients at and beside Sn. In our tests it moved some heavy elements' by next to nothing, and Bi's in Bi₂Se₃ by over half."], "structure": {"cell": {"a": 4.47, "c": 11.333}, "sites": [["Sr", "2g", 0, 0.5, 0.2363], ["Ag", "1a", 0, 0, 0], ["Ag", "1b", 0.5, 0.5, 0], ["Ag", "2g", 0, 0.5, 0.6463], ["Sn", "1c", 0.5, 0.5, 0.5], ["Ge", "1d", 0, 0, 0.5], ["Ge", "2g", 0, 0.5, 0.8722]], "relaxed_in": "r²SCAN", "starting_structure": "a calculated one from the Alexandria database"}, "values": {"sites": {"Sn": {"isomer_shift_mm_per_s": 2.19, "quadrupole_splitting_mm_per_s": 1.2, "Vzz_1e21_V_per_m2": -14.5, "asymmetry": 0, "Vzz_axis": "along c"}}}, "ground_state": {"method": "r²SCAN", "program": "dft", "energy_above_hull_meV_per_atom": 72, "magnetic_order": "none"}, "notes_on_the_results": {"notes": ["By Löwdin's projections, Sn's valence shell holds 1.50 s and 2.80 p electrons, of which the p orbital along the axis of Vzz holds 1.12 electrons, and the two across it 0.84 each on average. These counts move charge from anions to cations, so they compare only between sites with like neighbours, and to about 0.03 electron. In our tests such counts followed large changes of a gradient, but not always those of about 10%. In a few test crystals an s electron was worth about +3.6 mm/s of shift, and a p electron −0.4."]}, "run_times": {"this_property": ["r²SCAN single point with electric field gradients (10 atoms, 1,620 k-points): 29 s on 16 vCPUs (AMD EPYC).", "r²SCAN single point with electric field gradients (10 atoms, 784 k-points): 64 s on 4 vCPUs (AMD EPYC).", "r²SCAN single point (10 atoms, 384 k-points): 60 s on 4 vCPUs (AMD EPYC).", "Together these used 16 vCPU-minutes."]}}